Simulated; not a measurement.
{"material": "amorphous SiO₂/largely crystalline HfO₂ with an oxide layer of 50% Dy and 50% P", "family": "dipole layers between amorphous silica and largely crystalline hafnia", "design": {"dopant": "Dy", "codopant": "P", "share": 50}, "added_cations_1e14_per_cm2": {"Dy": 3.63, "P": 3.63}, "method": "Learned potentials made this structure. NEP89 quenched the two films, and PET-MAD relaxed them, and then, with every mass set to 25 u, melted the middle of the stack at 5000 K, held it at 3200 K for 4.5 ps, cooled it to 1400 K in 9 ps and then to 100 K, and relaxed it. r²SCAN in our DFT code at 500 eV (PAW, Γ point, dipole correction) then relaxed it for up to 12 steps, towards 0.12 eV/Å. Atoms tagged 0 stayed where the potentials put them, and those tagged 2 moved as one body. The undoped stacks' and crystalline oxides' values were calculated beforehand in our DFT code, with the same PAW files. A threshold shift is the vacuum step of a blank, which is the same stack with a layer of HfO₂, less this stack's. The learned potential is poor for open 4f shells, so it melted Y in place of Dy, and only the DFT relaxation tells the two apart. There Dy is trivalent, with its 4f electrons held in the core, so their levels are left out of the gap. In trials with P alone, no chain of bonds joined the silica to the hafnia in 3 of 16 cells. The shift of such a cell is that of two separate faces with the oxide between them, and not of a bonded gate stack.", "check_against_measurements": "This method missed its check: for six elements, differences between mean shifts were 0.32 V off, where 0.25 was allowed and predicting no change gives 0.44. That supports a large change's direction, and not its size. The other quantities are unchecked. Measured with Dy alone, in other stacks: about −0.25 V from a 1 nm cap, of which an unknown share reached the interface (Van Elshocht et al., Journal of Vacuum Science and Technology B 27, 209, 2009). No measured shift was compared for P.", "limits": "There is no silicon channel, gate metal or fixed charge, and the layer was put at the interface by hand. The potentials have no explicit long-range electrostatics. PET-MAD's energies favour large dipoles more than r²SCAN's do, so it probably exaggerates differences between layers. The slab's free faces can set its gap. The melt's height is fixed by an assumed volume for each oxide, which the added thickness mostly repeats.", "note": "This is one small glass. Its step scatters from glass to glass by 0.6 to 1.2 V, depending on the layer, so only the mean of many is a prediction. A state's shares are as our DFT code divides it among the atoms, and another division would give other shares.", "caution": "Some of these results are doubtful; see the notes after them.", "zero_of_the_shifts": "The blank only adds HfO₂ to HfO₂, which should shift nothing, yet its vacuum step lies 0.26 ± 0.05 V from that of the stack with no layer, for an unknown cause. So the zero of these shifts is unsure by about that much, and those from the blank were mostly more negative than the measured ones. This layer's mean shift is negative from the blank and positive from the stack with no layer, so the calculation doesn't show which way it moves a threshold.", "threshold_shift_of_all_cells_V": {"mean": -0.204, "standard_error": 0.08, "cells": 128, "mean_from_the_stack_with_no_layer": 0.061}, "r2SCAN": {"vacuum_step_hafnia_less_silica_eV": -1.899, "slab_gap_eV": 4.004, "highest_filled_state_shares": {"Si": 0.01, "O": 0.95, "Hf": 0.01, "Dy": 0.02, "P": 0.0}, "lowest_empty_state_shares": {"Si": 0.0, "O": 0.4, "Hf": 0.6, "Dy": 0.0, "P": 0.0}, "threshold_shift_V": -0.018, "largest_force_left_eV_per_angstrom": 0.099, "dopants": {"Dy": {"effective_coordination_number": 4.79, "oxygen_bond_angstrom": 2.256, "share_of_its_oxygens_on_Si": 0.16, "share_of_its_oxygens_on_Hf": 0.42}, "P": {"effective_coordination_number": 3.93, "oxygen_bond_angstrom": 1.542, "share_of_its_oxygens_on_Si": 0.07, "share_of_its_oxygens_on_Hf": 0.33}}, "Si_O_Si_bridges": 46, "oxygens_on_one_Si": 4, "O_O_bonds": 0}, "structure_from_the_learned_potentials": {"cell_angstrom": [10.5, 10.5, 30.0], "elements": "Si Si O O Si O Si O O O O O Si O O O Si O O O O Si O O Si O O O O O Si O O O O O O Si O O Si O O O Si O O O O O O Si O Si O O O Si O Si Si O Si Si Si Si Si O Si O Si O O O O Hf O Hf O O Hf O O Hf Hf Hf O Hf Hf O Hf O O O O O O O O Hf Hf O O O Hf Hf O Hf O O O O O Hf O O Hf Hf O O O Hf O O O O O Hf O O O Hf Hf O O O O Hf Hf Hf O O O O O Dy O P P O O O Dy O O P Dy P O Dy O O O O O O O O", "tags": "111011001010100101001111001110011000111011100111001000000111101000000110222122221111121121111222212122212212221121122211112111211122212211212121111111111111111111111111", "positions_angstrom": [[0.021, 7.822, 11.402], [9.376, 3.992, 11.714], [9.56, 7.405, 10.192], [8.092, 8.083, 7.878], [0.124, 2.578, 9.233], [9.798, 7.543, 12.851], [3.524, 4.917, 7.904], [3.116, 3.634, 6.959], [2.793, 8.807, 10.4], [4.098, 6.416, 5.412], [4.388, 3.053, 11.566], [0.769, 2.7, 5.983], [2.234, 0.332, 13.518], [2.774, 8.664, 6.382], [2.64, 6.227, 7.545], [7.571, 1.498, 9.888], [5.498, 5.743, 6.044], [10.337, 3.693, 10.407], [1.29, 6.825, 5.456], [4.812, 10.078, 5.976], [4.132, 7.371, 12.095], [4.804, 3.534, 10.079], [10.112, 4.259, 13.093], [3.847, 0.648, 10.793], [6.309, 0.128, 6.17], [5.06, 5.32, 7.55], [10.184, 8.788, 14.923], [6.511, 8.01, 12.937], [3.611, 4.451, 9.453], [6.863, 2.955, 7.613], [2.055, 2.389, 6.939], [5.118, 2.2, 9.19], [2.438, 9.25, 13.047], [10.346, 6.828, 7.797], [1.585, 2.335, 8.497], [8.13, 5.674, 8.891], [0.969, 0.899, 12.578], [7.648, 1.425, 11.517], [6.165, 1.164, 12.132], [6.619, 6.899, 5.988], [10.377, 0.395, 11.476], [0.251, 9.374, 11.175], [6.374, 6.787, 10.617], [3.594, 10.123, 8.411], [2.75, 7.057, 6.151], [8.369, 5.239, 11.413], [6.238, 4.267, 10.158], [5.365, 9.1, 10.511], [6.418, 1.572, 5.411], [9.166, 7.465, 5.556], [8.797, 0.354, 11.946], [3.431, 10.082, 6.804], [10.021, 4.987, 6.046], [7.791, 7.989, 6.271], [2.642, 0.963, 6.441], [6.151, 4.342, 5.437], [6.517, 0.387, 7.755], [2.723, 8.139, 11.872], [1.458, 7.121, 11.66], [3.975, 9.792, 9.953], [4.557, 1.484, 11.972], [9.66, 3.036, 7.966], [7.255, 5.498, 10.269], [9.029, 7.041, 8.717], [10.364, 6.546, 6.186], [6.956, 3.012, 5.98], [6.589, 1.735, 8.64], [8.534, 3.008, 5.584], [9.867, 3.431, 6.391], [10.414, 1.193, 10.058], [5.642, 7.858, 11.598], [7.341, 9.453, 5.718], [5.904, 7.402, 24.583], [8.297, 9.151, 22.576], [3.097, 0.401, 24.531], [5.55, 3.928, 19.196], [5.575, 2.152, 22.772], [9.714, 0.398, 23.061], [5.904, 0.402, 24.583], [3.047, 9.153, 22.574], [0.101, 7.16, 19.072], [9.552, 2.305, 18.906], [6.701, 5.689, 18.934], [2.761, 2.175, 20.252], [0.56, 3.868, 18.112], [7.048, 9.151, 24.161], [4.172, 9.064, 19.166], [8.259, 2.374, 20.472], [4.462, 7.402, 23.056], [1.552, 5.858, 18.408], [2.844, 9.127, 20.561], [4.216, 0.498, 20.854], [6.6, 1.929, 19.307], [5.575, 5.651, 22.771], [3.046, 2.153, 22.574], [0.655, 0.398, 24.587], [3.046, 5.655, 22.574], [1.512, 1.888, 18.31], [8.345, 3.903, 24.535], [8.136, 5.6, 20.44], [1.8, 5.649, 24.161], [5.904, 3.903, 24.585], [0.325, 9.15, 22.773], [1.628, 0.262, 20.24], [7.049, 5.651, 24.162], [1.8, 2.149, 24.161], [8.896, 6.585, 14.87], [7.049, 2.151, 24.162], [0.654, 3.9, 24.589], [3.095, 3.902, 24.53], [9.889, 3.891, 16.581], [9.539, 5.498, 18.951], [8.296, 2.153, 22.577], [5.522, 7.362, 19.287], [5.574, 8.05, 17.284], [3.096, 7.402, 24.532], [9.712, 7.399, 23.062], [4.463, 3.903, 23.057], [4.206, 7.322, 20.961], [9.41, 3.939, 21.025], [7.016, 7.421, 20.668], [2.814, 5.61, 20.327], [0.324, 5.65, 22.775], [6.92, 3.954, 20.702], [2.123, 3.954, 16.76], [10.128, 10.32, 16.973], [0.324, 2.15, 22.776], [5.261, 0.391, 19.043], [4.149, 3.867, 20.832], [1.702, 7.481, 20.345], [0.656, 7.399, 24.586], [1.801, 9.148, 24.16], [9.712, 3.899, 23.062], [2.012, 0.671, 15.068], [8.345, 7.402, 24.536], [8.346, 0.4, 24.534], [4.086, 2.201, 18.732], [8.298, 9.042, 20.508], [4.464, 0.403, 23.058], [0.027, 0.574, 18.896], [5.574, 9.152, 22.771], [9.196, 0.486, 20.822], [8.296, 5.654, 22.576], [9.502, 7.287, 20.912], [10.366, 7.788, 17.128], [2.489, 6.109, 16.36], [4.549, 3.238, 15.181], [5.394, 4.362, 15.76], [4.475, 8.935, 16.551], [4.624, 5.722, 15.773], [4.95, 8.929, 15.11], [1.689, 3.879, 20.12], [3.069, 1.992, 16.404], [8.139, 8.816, 16.342], [9.862, 9.116, 19.242], [10.153, 7.299, 14.336], [8.914, 4.339, 14.84], [9.633, 8.971, 16.44], [5.785, 3.884, 17.178], [6.622, 7.506, 15.01], [6.706, 4.733, 15.004], [3.117, 8.265, 16.742], [4.53, 10.446, 17.081], [8.271, 2.814, 12.06], [3.664, 1.126, 13.254], [0.928, 6.586, 14.69], [6.774, 9.631, 19.389], [4.212, 5.694, 18.93]]}, "structure_after_r2SCAN": {"cell_angstrom": [10.5, 10.5, 30.0], "elements": "Si Si O O Si O Si O O O O O Si O O O Si O O O O Si O O Si O O O O O Si O O O O O O Si O O Si O O O Si O O O O O O Si O Si O O O Si O Si Si O Si Si Si Si Si O Si O Si O O O O Hf O Hf O O Hf O O Hf Hf Hf O Hf Hf O Hf O O O O O O O O Hf Hf O O O Hf Hf O Hf O O O O O Hf O O Hf Hf O O O Hf O O O O O Hf O O O Hf Hf O O O O Hf Hf Hf O O O O O Dy O P P O O O Dy O O P Dy P O Dy O O O O O O O O", "tags": "111011001010100101001111001110011000111011100111001000000111101000000110222122221111121121111222212122212212221121122211112111211122212211212121111111111111111111111111", "positions_angstrom": [[-0.093, 7.819, 11.417], [9.317, 3.997, 11.703], [9.524, 7.419, 10.166], [8.092, 8.083, 7.878], [0.106, 2.535, 9.21], [9.478, 7.452, 12.698], [3.524, 4.917, 7.904], [3.116, 3.634, 6.959], [2.672, 8.827, 10.381], [4.098, 6.416, 5.412], [4.364, 3.038, 11.549], [0.769, 2.7, 5.983], [2.107, 0.375, 13.414], [2.774, 8.664, 6.382], [2.64, 6.227, 7.545], [7.538, 1.554, 9.923], [5.498, 5.743, 6.044], [10.274, 3.585, 10.443], [1.29, 6.825, 5.456], [4.812, 10.078, 5.976], [4.001, 7.356, 12.038], [4.778, 3.503, 10.058], [9.967, 4.314, 13.109], [3.796, 0.632, 10.801], [6.309, 0.128, 6.17], [5.06, 5.32, 7.55], [9.533, 8.798, 14.689], [6.347, 7.996, 12.891], [3.592, 4.438, 9.447], [6.863, 2.955, 7.613], [2.055, 2.389, 6.939], [5.097, 2.17, 9.172], [2.313, 9.288, 13.001], [10.346, 6.828, 7.797], [1.585, 2.335, 8.497], [8.13, 5.674, 8.891], [0.954, 0.991, 12.386], [7.57, 1.47, 11.55], [6.1, 1.157, 12.164], [6.619, 6.899, 5.988], [10.308, 0.413, 11.398], [0.13, 9.37, 11.239], [6.275, 6.752, 10.576], [3.594, 10.123, 8.411], [2.75, 7.057, 6.151], [8.296, 5.224, 11.379], [6.211, 4.235, 10.122], [5.269, 9.063, 10.468], [6.418, 1.572, 5.411], [9.166, 7.465, 5.556], [8.764, 0.452, 11.952], [3.431, 10.082, 6.804], [10.021, 4.987, 6.046], [7.791, 7.989, 6.271], [2.642, 0.963, 6.441], [6.151, 4.342, 5.437], [6.517, 0.387, 7.755], [2.603, 8.159, 11.856], [1.336, 7.136, 11.721], [3.89, 9.782, 9.952], [4.487, 1.477, 11.981], [9.66, 3.036, 7.966], [7.196, 5.493, 10.221], [9.029, 7.041, 8.717], [10.364, 6.546, 6.186], [6.956, 3.012, 5.98], [6.589, 1.735, 8.64], [8.534, 3.008, 5.584], [9.867, 3.431, 6.391], [10.339, 1.105, 9.927], [5.517, 7.822, 11.539], [7.341, 9.453, 5.718], [4.936, 7.471, 24.26], [7.328, 9.22, 22.253], [2.128, 0.47, 24.208], [4.635, 3.944, 18.901], [4.607, 2.221, 22.45], [8.745, 0.467, 22.739], [4.935, 0.471, 24.261], [2.079, 9.222, 22.251], [-0.807, 7.228, 18.806], [8.623, 2.345, 18.588], [5.733, 5.679, 18.597], [1.804, 2.216, 19.938], [-0.263, 3.912, 17.802], [6.08, 9.22, 23.838], [3.314, 9.144, 18.851], [7.341, 2.434, 20.144], [3.494, 7.471, 22.734], [0.633, 5.879, 18.199], [1.957, 9.194, 20.235], [3.268, 0.566, 20.554], [5.68, 2.085, 18.955], [4.607, 5.72, 22.448], [2.078, 2.222, 22.252], [-0.314, 0.467, 24.264], [2.078, 5.724, 22.252], [0.615, 1.995, 18.123], [7.376, 3.972, 24.213], [7.203, 5.661, 20.092], [0.832, 5.718, 23.839], [4.936, 3.972, 24.262], [-0.644, 9.219, 22.451], [0.712, 0.285, 19.934], [6.081, 5.72, 23.839], [0.831, 2.218, 23.839], [8.395, 6.505, 14.67], [6.08, 2.22, 23.839], [-0.314, 3.969, 24.267], [2.127, 3.97, 24.207], [9.104, 3.836, 16.262], [8.576, 5.615, 18.593], [7.328, 2.222, 22.254], [4.568, 7.373, 18.945], [4.934, 8.168, 17.08], [2.128, 7.471, 24.21], [8.744, 7.468, 22.739], [3.495, 3.972, 22.735], [3.276, 7.371, 20.635], [8.474, 4.007, 20.688], [6.108, 7.511, 20.227], [1.871, 5.667, 20.014], [-0.644, 5.719, 22.452], [5.997, 4.02, 20.411], [1.399, 4.043, 16.569], [9.414, 10.432, 16.643], [-0.645, 2.219, 22.454], [4.374, 0.49, 18.754], [3.233, 3.971, 20.497], [0.786, 7.567, 20.053], [-0.312, 7.468, 24.264], [0.833, 9.217, 23.838], [8.744, 3.968, 22.74], [1.708, 0.749, 14.91], [7.377, 7.471, 24.213], [7.377, 0.469, 24.211], [3.176, 2.257, 18.436], [7.404, 9.134, 20.195], [3.495, 0.472, 22.736], [-0.868, 0.651, 18.595], [4.606, 9.221, 22.448], [8.332, 0.562, 20.536], [7.328, 5.723, 22.254], [8.572, 7.348, 20.612], [9.895, 7.952, 16.915], [1.874, 6.219, 16.295], [3.794, 3.575, 14.627], [4.658, 4.532, 15.422], [3.912, 9.051, 16.225], [4.015, 5.936, 15.555], [4.534, 9.015, 14.852], [0.76, 3.938, 19.89], [2.609, 2.292, 16.082], [7.56, 8.716, 16.193], [8.918, 9.182, 18.891], [9.643, 7.268, 14.206], [8.285, 4.255, 14.452], [9.033, 9.021, 16.198], [4.721, 3.817, 16.814], [6.103, 7.448, 14.92], [6.074, 4.853, 14.866], [2.549, 8.395, 16.348], [3.953, 10.547, 16.772], [8.127, 2.88, 12.155], [3.579, 1.123, 13.256], [0.434, 6.67, 14.657], [5.948, 9.936, 19.208], [3.218, 5.807, 18.52]]}, "notes_on_the_results": {"known_limit": "Where our DFT code holds a lanthanide's 4f shell in the core, it uses pslibrary's PAW files with an added f projector. That projector was set by agreement with VASP, so a repeat in VASP isn't wholly independent. "}, "run_times": ["melt and quench of 2 cells with the learned potential PET-MAD, 64 runs (168 atoms): 2,572 to 6,268 s each on 4 vCPUs (AMD EPYC, Intel Xeon).", "r²SCAN relaxation in our DFT code, 128 runs (168 atoms): 143 to 1,090 s each on 16 vCPUs (AMD EPYC, Intel Xeon).", "HSE06 single point in our DFT code, 4 runs (168 atoms): 658 to 1,428 s each on 16 vCPUs (AMD EPYC, Intel Xeon)."]}